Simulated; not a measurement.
{"formula": "C8H15ClN4O3", "space_group": "P-1", "property": "relaxed structure and formation energy", "method": {"name": "r²SCAN+rVV10", "program": "dft", "known_error": "On molecular and organic crystals with hydrogen in our tests, none with a Hubbard U, it put 14 formation energies 0.1 eV per atom below their measured enthalpies, and made volumes 5% too small, on average. Its competing phases and elements may have used any of our builds. Put on one zero, their energies agreed within 0.13 meV per atom in nine of ten, but about one magnetic run in fifty ended in another state."}, "notes": ["The hull is built from a list of measured and predicted phases of these elements, in the same method. Most of those were relaxed by a learned potential and then loosely by DFT, which in a few left the potential's cell as it was.", "The formation energy leaves out zero-point energy, which matters with so much hydrogen, and in our tests those of compounds rich in N–H bonds lay 0.06 to 0.19 eV per atom below their measured enthalpies.", "The cohesive energy is relative to free atoms, and not to free molecules.", "An organic compound can lie far above the hull and still keep, since its bonds change only over high barriers.", "The groups are judged by their atoms' distances, and leave out bonds to metals.", "A label such as C1 counts that element's sites, in the structure's order.", "The formation energy is relative to graphite, H₂ molecules, O₂ molecules, N₂ molecules and Cl₂ molecules.", "Our list of phases has no other structure of this formula, so none was compared.", "In a crystal of molecules, the gap in r²SCAN+rVV10 was typically 35 to 45% narrower than by G₀W₀ in our tests."], "values": {"formation_energy_eV_per_atom": -0.386, "energy_above_hull_meV_per_atom": 162, "cohesive_energy_eV_per_atom": 4.44, "band_gap_eV": 2.48, "gap_is_direct": false, "least_direct_gap_eV": 2.56, "density_g_per_cm3": 1.51, "volume_Å3_per_atom": 8.88, "magnetic_order": "none", "covalent_groups_of_non_metals_per_formula_unit": {"C8H11N4O": 1, "H2O": 2}, "dimensions_of_bonding": 0, "is_polar": false, "nearest_neighbours_Å": {"H–O": 0.98, "H–N": 1.01, "C–H": 1.08, "C–O": 1.24, "C–N": 1.29, "C–C": 1.38, "H–Cl": 2.11}, "neighbours": {"C1": "3 H (2 at 1.09 and 1 at 1.10 Å) and 1 C at 1.49 Å", "C2": "1 N at 1.29 Å and 2 C at 1.47 and 1.49 Å", "C3 and C6": "1 H at 1.08 Å, 1 N at 1.34 Å and 1 C at 1.38 to 1.39 Å (N–C–C 119 to 121°)", "C4": "3 C (1 at 1.39, 1 at 1.40 and 1 at 1.47 Å)", "C5 and C8": "1 H at 1.08 Å and 2 C at 1.38 to 1.40 Å (C–C–C 120 to 121°)", "C7": "1 O at 1.24 Å and 2 N at 1.34 and 1.39 Å", "H1, H2, H4, H8, H10, H11 and H13": "1 C at 1.08 to 1.10 Å", "H3": "1 O at 0.99 Å, facing 1 O at 1.73 Å (O–H···O 173°)", "H5": "1 O at 0.98 Å, facing 1 O at 1.78 Å (O–H···O 161°)", "H6 and H7": "1 N at 1.03 Å, facing 1 O at 1.88 to 1.89 Å (N–H···O 142 to 164°)", "H9 and H12": "1 O at 0.98 Å, facing 1 Cl at 2.11 to 2.12 Å (O–H···Cl 165 to 176°)", "H14": "1 N at 1.01 Å, facing 1 Cl at 2.57 Å (N–H···Cl 144°)", "H15": "1 N at 1.02 Å, facing 1 Cl at 2.29 Å (N–H···Cl 171°)", "O1 and O2": "2 H at 0.98 to 0.99 Å (105 to 107° apart)", "O3": "1 C at 1.24 Å", "N1": "1 H at 1.03 Å, 1 N at 1.34 Å and 1 C at 1.39 Å (N–N–C 119°)", "N2": "1 H at 1.03 Å and 2 C at 1.34 Å (C–N–C 123°)", "N3": "1 C at 1.29 Å and 1 N at 1.34 Å (C–N–N 119°)", "N4": "2 H at 1.01 and 1.02 Å (119° apart) and 1 C at 1.34 Å", "Cl": "2 H at 2.11 and 2.12 Å (101° apart)"}, "lowest_mixture_of_other_formulas": [{"formula": "NH4CH2O2N", "space_group": "Ibam", "share_of_atoms": 0.355, "formation_energy_eV_per_atom": -0.731, "structure_is_from": "the Materials Project"}, {"formula": "NH3·H2O", "space_group": "Pbca", "share_of_atoms": 0.226, "formation_energy_eV_per_atom": -0.675}, {"formula": "C", "share_of_atoms": 0.226}, {"formula": "NH4Cl", "space_group": "P-43m", "share_of_atoms": 0.194, "formation_energy_eV_per_atom": -0.706, "structure_is_from": "the Materials Project"}], "energy_above_that_mixture_meV_per_atom": 162}, "structure": {"cell": {"a": 6.334, "b": 8.875, "c": 11.027, "alpha": 114.14, "beta": 93.74, "gamma": 100.01}, "sites": [["C", "2i", 0.1387, 0.2047, 0.477], ["C", "2i", 0.2069, 0.3924, 0.555], ["C", "2i", 0.2108, 0.3824, 0.7784], ["C", "2i", 0.2301, 0.4747, 0.7024], ["C", "2i", 0.2731, 0.6517, 0.7731], ["C", "2i", 0.2738, 0.63, 0.9819], ["C", "2i", 0.2729, 0.5438, 0.3061], ["C", "2i", 0.2951, 0.7285, 0.9117], ["H", "2i", -0.0012, 0.1719, 0.4001], ["H", "2i", 0.0924, 0.1409, 0.5399], ["H", "2i", 0.0739, 0.0039, 0.1305], ["H", "2i", 0.1829, 0.2461, 0.7371], ["H", "2i", 0.2005, 0.1564, 0.0214], ["H", "2i", 0.2017, 0.3066, 0.3015], ["H", "2i", 0.2165, 0.3852, 0.9632], ["H", "2i", 0.2692, 0.1527, 0.4256], ["H", "2i", 0.2625, 0.1061, 0.8753], ["H", "2i", 0.2901, 0.7284, 0.7177], ["H", "2i", 0.2894, 0.6776, 0.09], ["H", "2i", 0.3186, 0.0623, 0.1948], ["H", "2i", 0.3272, 0.8649, 0.9664], ["H", "2i", 0.338, 0.7499, 0.4898], ["H", "2i", 0.376, 0.7931, 0.3512], ["O", "2i", 0.159, 0.1561, 0.9338], ["O", "2i", 0.2016, 0.0985, 0.1584], ["O", "2i", 0.2615, 0.4855, 0.1826], ["N", "2i", 0.2315, 0.4333, 0.3657], ["N", "2i", 0.2328, 0.4616, 0.9129], ["N", "2i", 0.2483, 0.4954, 0.4997], ["N", "2i", 0.3185, 0.7096, 0.3889], ["Cl", "2i", 0.4406, 0.0145, 0.7155]], "relaxed_in": "r²SCAN+rVV10", "before_relaxation": {"source": "a measured one from the Crystallography Open Database", "space_group": "P-1", "cell": {"a": 6.677, "b": 8.977, "c": 11.07, "alpha": 113.5, "beta": 94.57, "gamma": 100.43}, "sites": [["C", "2i", 0.1352, 0.2055, 0.4773], ["C", "2i", 0.2059, 0.392, 0.5507], ["C", "2i", 0.2115, 0.3838, 0.7742], ["C", "2i", 0.2303, 0.4746, 0.6986], ["C", "2i", 0.2726, 0.6482, 0.7676], ["C", "2i", 0.2754, 0.6271, 0.9749], ["C", "2i", 0.2758, 0.5419, 0.3034], ["C", "2i", 0.2954, 0.7237, 0.905], ["H", "2i", 0.0479, 0.1773, 0.3944], ["H", "2i", 0.0594, 0.1622, 0.531], ["H", "2i", 0.088, 0.006, 0.138], ["H", "2i", 0.1826, 0.2678, 0.7323], ["H", "2i", 0.204, 0.157, 0.011], ["H", "2i", 0.219, 0.328, 0.308], ["H", "2i", 0.222, 0.4, 0.95], ["H", "2i", 0.2531, 0.1578, 0.4595], ["H", "2i", 0.262, 0.108, 0.88], ["H", "2i", 0.2855, 0.7138, 0.7202], ["H", "2i", 0.2899, 0.6762, 0.0676], ["H", "2i", 0.313, 0.062, 0.196], ["H", "2i", 0.3242, 0.8395, 0.95], ["H", "2i", 0.336, 0.735, 0.4704], ["H", "2i", 0.37, 0.774, 0.352], ["O", "2i", 0.1625, 0.1543, 0.9273], ["O", "2i", 0.2074, 0.0907, 0.1561], ["O", "2i", 0.2639, 0.4862, 0.181], ["N", "2i", 0.2322, 0.4325, 0.3611], ["N", "2i", 0.2349, 0.4621, 0.908], ["N", "2i", 0.2493, 0.4941, 0.4966], ["N", "2i", 0.326, 0.7047, 0.3854], ["Cl", "2i", 0.4404, 0.0157, 0.7161]]}}, "measured": ["Measured at an unlisted temperature: a = 6.677 Å, b = 8.977 Å, c = 11.070 Å, α = 113.50°, β = 94.57° and γ = 100.43° (Inorganica Chimica Acta 404, 5, 2013; COD 1517706). The relaxed volume is 6.7% smaller. In the measured cell, the relaxed fractional coordinates put every atom but H within 0.09 Å of its measured place, and every H within 0.39 Å. A measured place of H is often rough, above all where it was found with X-rays, which hardly see H and put it too near the atom that it is bonded to."], "notes_on_the_results": {"notes": ["DFT reaches this structure both by itself and after a learned potential has taken the relaxation's first steps. No distortion of lower symmetry was looked for, except any that an order of spins or orbitals brings, so the crystal may be unstable against one.", "Its volume ends 7% smaller than in the measured structure from which it began. The calculation leaves out thermal and zero-point expansion.", "The strongest bonds, judged by their lengths, form separate C₈H₁₁ON₄ and H₂O groups and single Cl atoms, and the shortest contact between those is H–O at 1.73 Å. That joins two of one kind of part, and not parts of different kinds. Between atoms other than H it is O–O at 2.72 Å.", "No moments survive from a start with parallel spins.", "The band gap is indirect, from the zone-boundary point k = (0.5, −0.5, 0.5) to Γ. The least direct gap lies at a point near k = (0.2, 0.32, −0.18). Here k is in the reciprocal axes of the conventional cell."]}, "run_times": {"relaxation_and_ground_state": ["The learned potential PET-MAD, first guess at the structure, which DFT may not use (62 atoms): 44 s on 4 vCPUs (AMD EPYC).", "r²SCAN+rVV10 single point, 2 runs (62 atoms, 18 k-points, spin-polarised): 17 to 37 s each on 16 vCPUs (Intel Xeon).", "r²SCAN+rVV10 relaxation, 4 runs (62 atoms): from 27 s (12 k-points, 12 steps) to 67 s (24 k-points, 14 steps) on 16 vCPUs (Intel Xeon), summing to 3.1 min.", "r²SCAN+rVV10 single point with band energies, 2 runs (62 atoms, 24 k-points): 20 s (bands at 44 k-points) and 41 s (bands at 110 k-points) on 16 vCPUs (Intel Xeon).", "Together these used 83 vCPU-minutes."]}}